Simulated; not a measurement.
{"formula": "Sr3(PO4)2", "space_group": "R-3m", "property": "effective masses", "method": {"name": "r²SCAN without spin–orbit coupling or phonons, as the bare bands' conductivity masses, averaged over each edge's carriers at 300 K", "program": "The DFT code and BoltzTraP2 26.3.1", "known_error": "In our tests against HSE06 with spin–orbit coupling, r²SCAN's mean masses were 8% off for the electrons of 12 semiconductors and 13% off for the holes of nine, which were mostly too light."}, "notes": ["A carrier's mass is the harmonic mean over directions.", "The distance to the next band is the least at one k-point, among the states within 0.1 eV of the edge.", "Coordinates of k are in the reciprocal axes of the conventional cell.", "The remaining notes are on the crystal's structure and ground state.", "The gap in r²SCAN is typically 20 to 30% too narrow, by our tests."], "values": {"electron_mass_mₑ": 0.48, "electron_masses_by_direction_mₑ": {"in the ab plane": 0.46, "along c": 0.54}, "electron_density_of_states_mass_mₑ": 0.48, "effective_density_of_conduction_states_at_300_K_per_cm3": 8.2e+18, "conduction_bottom_at": "Γ", "distance_to_the_next_conduction_band_eV": 0.41, "hole_mass_mₑ": 3.0, "hole_masses_by_direction_mₑ": {"in the ab plane": 4.9, "along c": 1.7}, "hole_density_of_states_mass_mₑ": 5.4, "effective_density_of_valence_states_at_300_K_per_cm3": 3.1e+20, "valence_top_at": "zone-boundary point k = (0, 0, 1.5)", "distance_to_the_next_valence_band_eV": 0.0}, "structure": {"cell": {"a": 5.391, "c": 19.822}, "sites": [["Sr", "3a", 0, 0, 0], ["Sr", "6c", 0, 0, 0.2066], ["P", "6c", 0, 0, 0.4067], ["O", "6c", 0, 0, 0.3294], ["O", "18h", 0.156, 0.844, 0.5668]], "relaxed_in": "r²SCAN", "starting_structure": "a measured one from the Crystallography Open Database"}, "ground_state": {"method": "r²SCAN", "program": "dft", "energy_above_hull_meV_per_atom": 0, "magnetic_order": "none"}, "notes_on_the_results": {"notes": ["Two bands meet at the valence top."]}, "run_times": {"this_property": ["r²SCAN single point with band energies, 2 runs (13 atoms, 108 k-points): 4 s (bands at 8 k-points) and 7 s (bands at 40 k-points) on 4 vCPUs (AMD EPYC).", "r²SCAN single point with band energies, 4 runs (13 atoms, 108 k-points): from 6 s (bands at 146 k-points) to 11 s (bands at 188 k-points) on 16 vCPUs, summing to 35 s.", "BoltzTraP2, band interpolation and Boltzmann transport (13 atoms, 9 bands, 354 irreducible k-points): 20 s on 4 vCPUs (AMD EPYC).", "Together these used 11 vCPU-minutes."]}}